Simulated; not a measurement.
{"material": "ZrO2 with Al on 6.25% of the cation sites, compensating vacancies on 1.56% of the O sites and uncompensated vacancies on 1.56% of the O sites, stress-free", "wanted": "its permittivity, stiffness and piezoelectric constants", "series": ["ZrO2 with 2 Al on cation sites, 1 anion vacancy and n uncompensated anion vacancies, in a cell of 32 formula units, stress-free: the number n changes", "Fluorite oxides with 2 Al on cation sites, 1 anion vacancy and 1 uncompensated anion vacancy, in a cell of 32 formula units, stress-free: the host changes", "ZrO2 with 2 X on cation sites, 1 anion vacancy and 1 uncompensated anion vacancy, in a cell of 32 formula units, stress-free: the element X changes"], "method": "Plane-wave PAW DFT in our DFT code, at 0 K, in a neutral periodic cell of 32 formula units, Zr30Al2O62, with a smooth cutoff centred at 570 eV (510 in HSE06). Structures were searched with the learned potential PET-MAD, and relaxed on the forces of r²SCAN+rVV10. The cations are in one fixed quasi-random arrangement. Vacancies and guest anions are on the lowest sites that a search of each stress-free phase found. The search for the tetragonal phase leans against forms in which Hf and Zr lose their eighth bond, so such a form can lie lower. The cell's edges are relaxed and its angles held, but for the monoclinic one. Values in r²SCAN, PBEsol, LDA and HSE06 are each relaxed again in that functional, on its own lattice. Gaps are between the last filled and the first empty level on four k-points that include Γ, after a search for lower electronic states. Optical permittivities and Born charges are by perturbation theory, on k-points that our DFT code refines. The ions' harmonic response, the stiffness and the Berry phases are by finite differences on the k-point (¼, ¼, ¼), and in HSE06 on those four points.", "definitions": "Permittivities are relative and at fixed strain, stiffnesses are at fixed field, and piezoelectric constants are the proper ones. All are those of one domain, with no part from moving walls, hopping defects or a change of phase. Axes 1, 2 and 3 are x, y and z, which lie along or near each cell's a, b and c. In the polar phase a is the long axis, and c points along the polarisation as counted from the fluorite structure. The tetragonal phase has a cell like the fluorite's, and its fourfold axis is that of its largest shift, which is usually a. d33f is along c, with the plane across it clamped. A mean is a third of the trace. The effective polar frequency is that at which one vibration with all the Born charges' strength would give the ions' part of the permittivity. The shifts are means along axis 3, for a field or a strain along it, and linearity is tested only there. Coordinations are Hoppe's effective ones.", "known_errors": ["Mean errors of r²SCAN+rVV10 against measurements at room temperature, with marks that were set beforehand: monoclinic and polar fluorites' static permittivity, 17% on 4 values (mark 25%); bulk yttria-stabilised zirconia's static permittivity, 21% on 4 values (mark 20%) and 44% on 1 change with doping, which misses; doped tetragonal and cubic films' static permittivity, 41% on 6 values (mark 25%), which misses; yttria-stabilised zirconia's optical permittivity, 9% on 1 value (mark 10%).", "For HfO2 and its alloys alone, the sizes were off by these amounts: static permittivity −31 to +145% (8 values).", "For ZrO2 and its alloys alone, the sizes were off by these amounts: static permittivity −11 to +27% (6 values); optical permittivity +9% (1 value).", "Laboratories differ by up to about half on these permittivities. Stiffnesses, piezoelectric constants, strained films and uncompensated vacancies weren't checked against measurements.", "Against denser k-meshes, in one or two doped cells, the semilocal permittivities, stiffnesses and e33 moved by 0.2% at most, and the shears' e by under 2%, but the one k-point splits tetragonal HfO2's two equal principal values by up to 6%.", "In 16 polar cells VASP, along our DFT code's patterns of shifts, differed on average by 2.9% in the ions' part of ε33, 3.7% in e33 and 0.6% in C33.", "In 3 doped hafnias, the standard deviation between two or three quasi-random arrangements was 0 to 2% in the monoclinic phase's mean static permittivity, 1 to 5% in the polar one's, 18 to 39% in the tetragonal one's and 7 to 43% in e33.", "In 5 doped zirconias, the standard deviation between two or three quasi-random arrangements was 0 to 1% in the monoclinic phase's mean static permittivity, 1 to 10% in the polar one's, 2 to 7% in the tetragonal one's and 3 to 32% in e33."], "doubts": ["Some of these results are doubtful; see the notes after them."], "phases": {"polar orthorhombic (Pca2₁)": {"mean_static_permittivity": {"r²SCAN+rVV10": 27.3, "r²SCAN": 27.4, "PBEsol": 28.4, "LDA": 26.5, "HSE06": 25.9}, "static_permittivity_11_22_33": {"r²SCAN+rVV10": [21.6, 27.3, 33.1], "r²SCAN": [21.7, 28.4, 32.1], "PBEsol": [22.9, 29.1, 33.2], "LDA": [21.5, 27.3, 30.8], "HSE06": [20.9, 27.0, 29.9]}, "mean_optical_permittivity": {"r²SCAN+rVV10": 5.17, "r²SCAN": 5.14, "PBEsol": 5.7, "LDA": 5.71, "HSE06": 4.76}, "e33_C_per_m2": {"r²SCAN+rVV10": -1.72, "r²SCAN": -1.28, "PBEsol": -1.44, "LDA": -1.36, "HSE06": -1.12}, "e31_C_per_m2": {"r²SCAN+rVV10": -1.79, "r²SCAN": -1.63, "PBEsol": -1.37, "LDA": -0.58, "HSE06": -1.56}, "e32_C_per_m2": {"r²SCAN+rVV10": -1.83, "r²SCAN": -1.65, "PBEsol": -1.62, "LDA": -1.39, "HSE06": -1.48}, "e15_C_per_m2": {"r²SCAN+rVV10": -0.41, "r²SCAN": -0.33, "PBEsol": -0.37, "LDA": -0.13, "HSE06": -0.3}, "e24_C_per_m2": {"r²SCAN+rVV10": 0.84, "r²SCAN": 0.92, "PBEsol": 0.91, "LDA": 0.99, "HSE06": 0.85}, "d33_pm_per_V": {"r²SCAN+rVV10": -3.9, "r²SCAN": -1.9, "PBEsol": -2.7, "LDA": -2.8, "HSE06": -1.4}, "d31_pm_per_V": {"r²SCAN+rVV10": -6.3, "r²SCAN": -4.6, "PBEsol": -3.3, "LDA": 0.5, "HSE06": -4.3}, "d32_pm_per_V": {"r²SCAN+rVV10": -2.1, "r²SCAN": -2.5, "PBEsol": -2.5, "LDA": -2.8, "HSE06": -2.2}, "d15_pm_per_V": {"r²SCAN+rVV10": -10.8, "r²SCAN": -7.3, "PBEsol": -7.9, "LDA": -2.0, "HSE06": -6.2}, "d24_pm_per_V": {"r²SCAN+rVV10": 11.5, "r²SCAN": 13.0, "PBEsol": 13.3, "LDA": 13.4, "HSE06": 11.4}, "d33f_pm_per_V": {"r²SCAN+rVV10": -5.89, "r²SCAN": -3.8, "PBEsol": -4.47, "LDA": -3.65, "HSE06": -3.07}, "C11_C22_C33_GPa": {"r²SCAN+rVV10": [314, 374, 369], "r²SCAN": [305, 371, 374], "PBEsol": [315, 362, 360], "LDA": [355, 386, 380], "HSE06": [308, 385, 388]}, "C23_C13_C12_GPa": {"r²SCAN+rVV10": [124, 92, 126], "r²SCAN": [126, 92, 120], "PBEsol": [125, 100, 130], "LDA": [137, 122, 152], "HSE06": [129, 91, 120]}, "C44_C55_C66_GPa": {"r²SCAN+rVV10": [69, 49, 101], "r²SCAN": [70, 49, 95], "PBEsol": [66, 53, 98], "LDA": [73, 67, 110], "HSE06": [73, 51, 96]}, "Hill_bulk_and_shear_moduli_GPa": {"r²SCAN+rVV10": [186, 84], "r²SCAN": [188, 84], "PBEsol": [191, 84], "LDA": [215, 94], "HSE06": [192, 88]}, "gap_eV": {"r²SCAN+rVV10": 1.51, "r²SCAN": 1.52, "PBEsol": 1.19, "LDA": 1.14, "HSE06": 2.18}, "lattice_constants_A": {"r²SCAN+rVV10": [5.246, 5.037, 5.057], "r²SCAN": [5.265, 5.048, 5.07], "PBEsol": [5.231, 5.027, 5.045], "LDA": [5.182, 4.993, 5.006], "HSE06": [5.249, 5.033, 5.056]}, "what_explains_them_in_r²SCAN+rVV10": {"volume_per_cation_site_A3": 33.41, "density_g_per_cm3": 5.875, "by_element": {"Al": {"coordination": 5.0, "bond_A": 1.896, "bader_charge_e": 2.59, "mean_born_charge_e": 3.38, "shift_against_O_pm_per_MV_per_cm": 1.56, "shift_against_O_pm_per_percent_of_strain": -2.65}, "Zr": {"coordination": 6.5, "bond_A": 2.139, "bader_charge_e": 2.65, "mean_born_charge_e": 5.26, "shift_against_O_pm_per_MV_per_cm": 1.18, "shift_against_O_pm_per_percent_of_strain": -1.11}, "O": {"coordination": 3.3, "bond_A": 2.119, "bader_charge_e": -1.36, "mean_born_charge_e": -2.65}}, "largest_shear_stress_that_the_held_shape_leaves_GPa": 1.0, "anions'_mean_polar_shift_A": 0.249, "vacancies'_and_guest_anions'_sites": [{"what": "anion vacancy", "bonded_sites": ["Al", "Zr", "Zr"], "nearest_dopant_A": 2.1, "nearest_vacancy_A": 4.2}, {"what": "anion vacancy", "bonded_sites": ["Al", "Zr", "Zr", "Zr"], "nearest_dopant_A": 2.2, "nearest_vacancy_A": 4.2}], "effective_polar_frequency_per_cm": 288, "ions'_part_of_the_permittivity_33": {"linear": 28.0, "between fields of ±1 MV/cm": 27.9}, "with_the_ions_clamped": {"e33_C_per_m2": 0.58, "C33_GPa": 426}, "ions'_part_of_e33_C_per_m2": {"linear": -2.3, "between strains of ±0.5%": -2.26}}}, "tetragonal (P4₂/nmc)": {"mean_static_permittivity": {"r²SCAN+rVV10": 40.6, "r²SCAN": 45.3, "PBEsol": 43.9, "LDA": 37.4, "HSE06": 43.1}, "static_permittivity's_principal_values": {"r²SCAN+rVV10": [19.6, 46.2, 55.9], "r²SCAN": [19.4, 49.2, 67.3], "PBEsol": [21.3, 50.4, 59.9], "LDA": [22.2, 42.7, 47.3], "HSE06": [19.5, 45.7, 64.2]}, "mean_optical_permittivity": {"r²SCAN+rVV10": 5.19, "r²SCAN": 5.16, "PBEsol": 5.73, "LDA": 5.77, "HSE06": 4.8}, "Hill_bulk_and_shear_moduli_GPa": {"r²SCAN+rVV10": [185, 65]}, "gap_eV": {"r²SCAN+rVV10": 1.48, "r²SCAN": 1.49, "PBEsol": 1.17, "LDA": 1.13, "HSE06": 2.16}, "lattice_constants_A": {"r²SCAN+rVV10": [5.18, 5.06, 5.057], "r²SCAN": [5.207, 5.071, 5.067], "PBEsol": [5.157, 5.048, 5.045], "LDA": [5.09, 5.009, 5.01], "HSE06": [5.184, 5.055, 5.051]}, "share_of_Hf_and_Zr_with_eight_bonds_of_those_that_vacancies_allow": {"r²SCAN+rVV10": 1.0, "r²SCAN": 0.98, "PBEsol": 1.0, "LDA": 1.0, "HSE06": 1.0}, "what_explains_them_in_r²SCAN+rVV10": {"volume_per_cation_site_A3": 33.13, "density_g_per_cm3": 5.924, "by_element": {"Al": {"coordination": 4.0, "bond_A": 1.823, "bader_charge_e": 2.58, "mean_born_charge_e": 3.23, "shift_against_O_pm_per_MV_per_cm": 1.1}, "Zr": {"coordination": 6.5, "bond_A": 2.147, "bader_charge_e": 2.65, "mean_born_charge_e": 5.32, "shift_against_O_pm_per_MV_per_cm": 1.88}, "O": {"coordination": 3.1, "bond_A": 2.117, "bader_charge_e": -1.37, "mean_born_charge_e": -2.68}}, "largest_shear_stress_that_the_held_shape_leaves_GPa": 0.7, "anions'_mean_tetragonal_shift_along_a_b_c_A": [0.27, 0.01, 0.06], "vacancies'_and_guest_anions'_sites": [{"what": "anion vacancy", "bonded_sites": ["Al", "Zr", "Zr", "Zr"], "nearest_dopant_A": 2.4, "nearest_vacancy_A": 4.4}, {"what": "anion vacancy", "bonded_sites": ["Al", "Zr", "Zr", "Zr"], "nearest_dopant_A": 2.4, "nearest_vacancy_A": 4.4}], "effective_polar_frequency_per_cm": 229, "ions'_part_of_the_permittivity_33": {"linear": 45.2, "between fields of ±1 MV/cm": 45.3}}}, "monoclinic (P2₁/c)": {"mean_static_permittivity": {"r²SCAN+rVV10": 19.0, "r²SCAN": 19.2, "PBEsol": 19.9, "LDA": 19.0, "HSE06": 18.5}, "static_permittivity's_principal_values": {"r²SCAN+rVV10": [15.8, 19.6, 21.5], "r²SCAN": [16.1, 19.8, 21.8], "PBEsol": [16.5, 20.5, 22.7], "LDA": [15.7, 19.6, 21.7], "HSE06": [15.8, 18.9, 20.8]}, "mean_optical_permittivity": {"r²SCAN+rVV10": 4.96, "r²SCAN": 4.92, "PBEsol": 5.46, "LDA": 5.5, "HSE06": 4.56}, "Hill_bulk_and_shear_moduli_GPa": {"r²SCAN+rVV10": [175, 85]}, "gap_eV": {"r²SCAN+rVV10": 1.17, "r²SCAN": 1.2, "PBEsol": 0.81, "LDA": 0.72, "HSE06": 1.89}, "lattice_constants_A": {"r²SCAN+rVV10": [5.29, 5.133, 5.182], "r²SCAN": [5.32, 5.153, 5.182], "PBEsol": [5.282, 5.126, 5.172], "LDA": [5.228, 5.084, 5.14], "HSE06": [5.308, 5.145, 5.161]}, "what_explains_them_in_r²SCAN+rVV10": {"angles_deg": [90.0, 90.0, 99.3], "volume_per_cation_site_A3": 34.72, "density_g_per_cm3": 5.654, "by_element": {"Al": {"coordination": 5.2, "bond_A": 1.916, "bader_charge_e": 2.59, "mean_born_charge_e": 3.35, "shift_against_O_pm_per_MV_per_cm": 0.48}, "Zr": {"coordination": 6.4, "bond_A": 2.133, "bader_charge_e": 2.64, "mean_born_charge_e": 5.18, "shift_against_O_pm_per_MV_per_cm": 0.56}, "O": {"coordination": 3.3, "bond_A": 2.117, "bader_charge_e": -1.36, "mean_born_charge_e": -2.61}}, "largest_shear_stress_that_the_held_shape_leaves_GPa": 1.0, "vacancies'_and_guest_anions'_sites": [{"what": "anion vacancy", "bonded_sites": ["Al", "Zr", "Zr"], "nearest_dopant_A": 2.1, "nearest_vacancy_A": 3.0}, {"what": "anion vacancy", "bonded_sites": ["Al", "Zr", "Zr", "Zr"], "nearest_dopant_A": 2.2, "nearest_vacancy_A": 3.0}], "effective_polar_frequency_per_cm": 354, "ions'_part_of_the_permittivity_33": {"linear": 14.5, "between fields of ±1 MV/cm": 14.6}}}}, "changes": {"from": "ZrO2 with Al on 6.25% of the cation sites and compensating vacancies on 1.56% of the O sites, stress-free", "the polar phase's mean static permittivity": {"r²SCAN+rVV10": -2.2, "r²SCAN": -2.3, "PBEsol": -2.8, "LDA": -4.5, "HSE06": -2.2, "methods_agree_on_the_sign": "yes"}, "the polar phase's e33, in C/m²": {"r²SCAN+rVV10": -0.31, "r²SCAN": -0.21, "PBEsol": 0.05, "LDA": 0.68, "HSE06": -0.18, "methods_agree_on_the_sign": "no"}, "the polar phase's d33 with its plane clamped, in pm/V": {"r²SCAN+rVV10": -1.7, "r²SCAN": -0.83, "PBEsol": 0.68, "LDA": 4.56, "HSE06": -0.57, "methods_agree_on_the_sign": "no"}, "the tetragonal phase's mean static permittivity": {"r²SCAN+rVV10": -0.9, "r²SCAN": -1.8, "PBEsol": -0.4, "LDA": 1.0, "HSE06": -2.3, "methods_agree_on_the_sign": "no"}, "the monoclinic phase's mean static permittivity": {"r²SCAN+rVV10": 0.0, "r²SCAN": -0.1, "PBEsol": 0.0, "LDA": 0.1, "HSE06": -0.1, "methods_agree_on_the_sign": "too close to tell"}}, "r²SCAN+rVV10_structure_of_the_polar_phase": {"cell_A": [[10.493, 0.0, 0.0], [0.0, 10.075, 0.0], [0.0, 0.0, 10.113]], "fractional_positions": {"Al": "0.0041 0.9976 0.9948; 0.7818 0.5058 0.7344", "Zr": "0.9860 0.9947 0.4962; 0.0131 0.7623 0.7524; 0.0119 0.7660 0.2386; 0.9758 0.4922 0.9933; 0.9875 0.4955 0.5006; 0.0031 0.2499 0.7502; 0.0161 0.2572 0.2503; 0.7659 0.9906 0.7550; 0.7567 0.9922 0.2525; 0.7347 0.7474 0.9857; 0.7364 0.7578 0.4994; 0.7691 0.4908 0.2542; 0.7256 0.2658 0.9877; 0.7361 0.2680 0.5165; 0.4897 0.9876 0.0022; 0.4863 0.9936 0.5037; 0.5153 0.7497 0.7484; 0.5176 0.7532 0.2487; 0.4826 0.4843 0.0019; 0.4853 0.4923 0.5065; 0.5088 0.2591 0.7565; 0.5210 0.2578 0.2576; 0.2647 0.9892 0.7542; 0.2668 0.9917 0.2505; 0.2358 0.7558 0.0016; 0.2336 0.7591 0.4986; 0.2592 0.4912 0.7507; 0.2647 0.4899 0.2518; 0.2286 0.2522 0.0013; 0.2363 0.2592 0.5036", "O": "0.8617 0.8499 0.8651; 0.8858 0.8634 0.6186; 0.8616 0.8564 0.3656; 0.8976 0.9117 0.1120; 0.9297 0.5936 0.8156; 0.8159 0.5940 0.5745; 0.9337 0.5948 0.3221; 0.8218 0.6010 0.0842; 0.8337 0.3833 0.8683; 0.8865 0.3684 0.6301; 0.8677 0.3573 0.3783; 0.8816 0.3497 0.1206; 0.9165 0.1027 0.8695; 0.8305 0.1081 0.5980; 0.9252 0.0957 0.3247; 0.6141 0.8865 0.8714; 0.6377 0.8963 0.6236; 0.6151 0.8953 0.3717; 0.6452 0.8807 0.1214; 0.6817 0.6371 0.8178; 0.5644 0.6651 0.5651; 0.6824 0.6563 0.3228; 0.5642 0.6553 0.0665; 0.6407 0.4037 0.6512; 0.6186 0.3953 0.3832; 0.6326 0.3966 0.1215; 0.6728 0.1568 0.8256; 0.5701 0.1639 0.5749; 0.6858 0.1595 0.3372; 0.6044 0.1341 0.0939; 0.3657 0.8523 0.8759; 0.3854 0.8561 0.6263; 0.3659 0.8574 0.3752; 0.3918 0.8563 0.1248; 0.4335 0.5819 0.8173; 0.3151 0.5909 0.5709; 0.4323 0.5884 0.3219; 0.3135 0.5852 0.0703; 0.3567 0.3554 0.8760; 0.3829 0.3582 0.6268; 0.3687 0.3551 0.3778; 0.3862 0.3489 0.1273; 0.4300 0.0903 0.8299; 0.3203 0.0926 0.5768; 0.4345 0.0930 0.3248; 0.3271 0.0925 0.0740; 0.1087 0.9020 0.8829; 0.1355 0.8958 0.6257; 0.1124 0.8940 0.3734; 0.1464 0.8861 0.1277; 0.1816 0.6621 0.8204; 0.0669 0.6625 0.5717; 0.1802 0.6606 0.3165; 0.0609 0.6616 0.0637; 0.1009 0.3859 0.8733; 0.1332 0.3925 0.6251; 0.1178 0.3938 0.3748; 0.1324 0.3900 0.1230; 0.1757 0.1564 0.8214; 0.0685 0.1577 0.5768; 0.1813 0.1566 0.3273; 0.0678 0.1425 0.0786"}}, "notes_on_the_results": {"doubts": ["The polar phase's softest strain has a modulus of 40 GPa in r²SCAN+rVV10, 45 GPa in r²SCAN, 48 GPa in PBEsol, 66 GPa in LDA and 49 GPa in HSE06, so the constants d that involve it are uncertain."]}, "run_times": ["one phase's search with PET-MAD, and its r²SCAN+rVV10 relaxations in our DFT code, 6 runs (95 atoms): 612 to 2,609 s each on 4 vCPUs (AMD EPYC).", "r²SCAN+rVV10 single points in our DFT code with a vacancy on each distinct site, and relaxations with steps from PET-MAD, 3 runs (94 atoms): 1,994 to 2,361 s each on 8 vCPUs (AMD EPYC).", "r²SCAN+rVV10 relaxations and responses to fields and strains, for 3 phases, in our DFT code (94 atoms): 243 s on one H200.", "the phases relaxed again in r²SCAN, in our DFT code, with steps from PET-MAD (94 atoms): 536 s on 8 vCPUs (AMD EPYC).", "r²SCAN relaxations and responses to fields and strains, for 3 phases, in our DFT code (94 atoms): 95 s on one H200.", "the phases relaxed again in PBEsol, in our DFT code, with steps from PET-MAD (94 atoms): 262 s on 8 vCPUs (AMD EPYC).", "PBEsol relaxations and responses to fields and strains, for 3 phases, in our DFT code (94 atoms): 108 s on one H200.", "the phases relaxed again in LDA, in our DFT code, with steps from PET-MAD (94 atoms): 353 s on 8 vCPUs (AMD EPYC).", "LDA relaxations and responses to fields and strains, for 3 phases, in our DFT code (94 atoms): 69 s on one H200.", "HSE06 relaxations and responses to fields and strains, for 3 phases, in our DFT code (94 atoms): 372 s on one H200."]}